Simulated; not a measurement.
{"formula": "NbCoSb", "space_group": "F-43m", "property": "plasma frequency and Fermi velocity", "method": {"name": "r²SCAN", "program": "The DFT code and BoltzTraP2 26.3.1", "known_error": "In our tests on 28 metals, its plasma frequencies missed the measured ones by 13% in the median and were mostly too high, most of all in the magnets Fe and FeSn, at 1.7 and 2.6 times the measured."}, "notes": ["BoltzTraP2 interpolated the bands from 328 irreducible k-points. The sums over the Fermi surface are at 300 K, without spin–orbit coupling. The plasma frequency is Drude's, unscreened. All electrons are taken to have one mean free path λ, which isn't calculated. Correlations that make electrons heavier are left out.", "These are the figures of the magnetic order that is given, and can change much with that order.", "The remaining notes are on the crystal's structure and ground state.", "r²SCAN puts the magnetic metals Cr, Fe and Co too low in energy beside many of their compounds, so one that has been made can seem unstable, most of all where that element is among its competing phases.", "r²SCAN can give a metal moments that are too large, or that the real one lacks, and can choose the wrong order."], "structure": {"cell": {"a": 5.947}, "sites": [["Nb", "4a", 0, 0, 0], ["Co", "4c", 0.25, 0.25, 0.25], ["Sb", "4b", 0.5, 0.5, 0.5]], "relaxed_in": "r²SCAN", "starting_structure": "a calculated one from the Materials Project"}, "values": {"plasma_frequency_eV": 3.02, "rms_fermi_velocity_1e5_m_per_s": 2.21, "resistivity_times_mean_free_path_1e-16_ohm_m2": 14.2, "spin_polarisation_of_current_percent": 96}, "ground_state": {"method": "r²SCAN", "program": "dft", "energy_above_hull_meV_per_atom": 159, "magnetic_order": "ferromagnetic"}, "notes_on_the_results": {"notes": ["The mean plasma frequency is 2.99 eV for the majority spin and 0.45 eV for the minority spin, which add in squares. In these sums the two spins have 1.23 and 0.03 states per eV and atom, with root-mean-square velocities of 2.21 and 2.13 × 10⁵ m/s. With one relaxation time, the current's spin polarisation is 96%, in favour of the majority spin."]}, "run_times": {"this_property": ["r²SCAN single point with band energies, 5 runs (3 atoms, 16×16×16 k-mesh, spin-polarised): from 29 s (bands at 56 k-points) to 39 s (bands at 320 k-points) on 4 vCPUs (AMD EPYC), summing to 3.0 min.", "BoltzTraP2, band interpolation and Boltzmann transport, 3 runs (3 atoms, 5 bands): from 3 s (56 irreducible k-points) to 4 s (328 irreducible k-points) on 4 vCPUs (AMD EPYC), summing to 10 s.", "Together these used 13 vCPU-minutes."]}}